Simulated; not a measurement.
{"formula": "LaRh4Bi12", "space_group": "Im-3", "property": "plasma frequency and Fermi velocity", "method": {"name": "r²SCAN+rVV10", "program": "The DFT code and BoltzTraP2 26.3.1", "known_error": "In our tests on 28 metals, its plasma frequencies missed the measured ones by 13% in the median and were mostly too high, most of all in the magnets Fe and FeSn, at 1.7 and 2.6 times the measured."}, "notes": ["BoltzTraP2 interpolated the bands from 213 irreducible k-points. The sums over the Fermi surface are at 300 K, without spin–orbit coupling. The plasma frequency is Drude's, unscreened. All electrons are taken to have one mean free path λ, which isn't calculated. Correlations that make electrons heavier are left out."], "caution": "The crystal's structure or ground state is in some doubt; see the notes after the results.", "values": {"plasma_frequency_eV": 2.37, "rms_fermi_velocity_1e5_m_per_s": 3.23, "resistivity_times_mean_free_path_1e-16_ohm_m2": 30.4}, "structure": {"cell": {"a": 9.736}, "sites": [["La", "2a", 0, 0, 0], ["Rh", "8c", 0.25, 0.25, 0.25], ["Bi", "24g", 0, 0.1591, 0.3344]], "relaxed_in": "r²SCAN+rVV10", "starting_structure": "a calculated one from the Alexandria database"}, "ground_state": {"method": "r²SCAN+rVV10", "program": "dft", "energy_above_hull_meV_per_atom": 34, "magnetic_order": "none"}, "notes_on_the_results": {"notes": ["On their own k-mesh, these sums have 0.56 states per eV and atom at the Fermi level.", "The remaining notes are on the crystal's structure and ground state.", "Spin–orbit coupling takes the ground state's density of states at the Fermi level from 0.56 to 0.73 per eV per atom. So large a change may come from a sharp peak, and is then unreliable."]}, "run_times": {"this_property": ["r²SCAN+rVV10 single point with band energies, 7 runs (17 atoms, 5×5×5 k-mesh): from 12 s (bands at 35 k-points) to 63 s (bands at 320 k-points) on 16 vCPUs, summing to 4.2 min.", "BoltzTraP2, band interpolation and Boltzmann transport, 4 runs (17 atoms, 6 bands): from 3 s (18 irreducible k-points) to 4 s (213 irreducible k-points) on 4 vCPUs (AMD EPYC), summing to 13 s.", "Together these used 69 vCPU-minutes."]}}